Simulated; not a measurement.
{"formula": "Zr5Ir3", "space_group": "P6_3/mcm", "property": "shifts of the vibrations at Γ with pressure", "method": {"name": "harmonic modes at Γ, from force constants by perturbation theory in r²SCAN, in cells with 2% less and more volume, with the shape and atoms relaxed", "program": "The DFT code, with our own scripts for the modes and their slopes", "known_error": "In our only test on a metal, Sb, the slope was nearly twice the measured one, while in 14 insulators without moments, half of 62 measured slopes, all under 10 cm⁻¹ per GPa, were met within 0.4."}, "notes": ["A Grüneisen parameter is −d ln ν/d ln V, and a slope is that times the frequency over the bulk modulus, both at zero pressure and 0 K.", "In our tests, two codes' Grüneisen parameters differed by up to 0.15 for lines above 170 cm⁻¹, and mostly by up to 0.4 for those from 90 to 150, and none under 90 was compared. For a line near 90 cm⁻¹ that pressure softens fast, they were −5.9 and −4.4.", "In our tests on 20 non-magnetic metals in r²SCAN, 1.5 times the k-points along each axis changed the highest line's Grüneisen parameter by 3% or less in 18, and by 10 and 14% in the other two.", "The k-points can move a metal's low modes far: in our tests a denser mesh raised one by half in one metal, and made a large imaginary one real in another.", "The values leave out spin–orbit coupling.", "The remaining notes are on the crystal's structure and ground state.", "A real form can lie above another if it is made at high pressure or temperature. DFT can also misrank two forms, as r²SCAN puts rutile above anatase, and hcp Co above bcc."], "caution": "Some of these results are doubtful; see the notes after them.", "values": {"highest_mode_slope_cm-1_per_GPa": 1.7, "highest_mode_gruneisen_parameter": 1.0, "least_gruneisen_parameter_of_modes_from_50_cm-1": 1.0, "modes": [{"frequency_cm-1": 52, "symmetry": "E1g", "allowed_in": "Raman", "gruneisen_parameter": 7.2, "slope_cm-1_per_GPa": 2.3, "kinetic_energy_and_motion": "Ir 62%, Zr 38%"}, {"frequency_cm-1": 79, "symmetry": "E2u", "allowed_in": "neither Raman nor infrared", "gruneisen_parameter": 2.0, "slope_cm-1_per_GPa": 0.9, "kinetic_energy_and_motion": "Ir 99%"}, {"frequency_cm-1": 90, "symmetry": "A2u", "allowed_in": "infrared", "gruneisen_parameter": 4.5, "slope_cm-1_per_GPa": 2.5, "kinetic_energy_and_motion": "Zr 67%, Ir 33%"}, {"frequency_cm-1": 93, "symmetry": "B1u", "allowed_in": "neither Raman nor infrared", "gruneisen_parameter": 1.8, "slope_cm-1_per_GPa": 1.0, "kinetic_energy_and_motion": "Ir 99%"}, {"frequency_cm-1": 95, "symmetry": "E2g", "allowed_in": "Raman", "gruneisen_parameter": 2.1, "slope_cm-1_per_GPa": 1.2, "kinetic_energy_and_motion": "Ir 94%"}, {"frequency_cm-1": 99, "symmetry": "B2g", "allowed_in": "neither Raman nor infrared", "gruneisen_parameter": 3.0, "slope_cm-1_per_GPa": 1.8, "kinetic_energy_and_motion": "Ir 100%"}, {"frequency_cm-1": 99, "symmetry": "A2g", "allowed_in": "neither Raman nor infrared", "gruneisen_parameter": 2.3, "slope_cm-1_per_GPa": 1.4, "kinetic_energy_and_motion": "Zr 64%, Ir 36%"}, {"frequency_cm-1": 100, "symmetry": "E2g", "allowed_in": "Raman", "gruneisen_parameter": 2.5, "slope_cm-1_per_GPa": 1.5, "kinetic_energy_and_motion": "Zr 66%, Ir 34%"}, {"frequency_cm-1": 100, "symmetry": "A1g", "allowed_in": "Raman", "gruneisen_parameter": 2.5, "slope_cm-1_per_GPa": 1.5, "kinetic_energy_and_motion": "Ir 98%"}, {"frequency_cm-1": 103, "symmetry": "E1g", "allowed_in": "Raman", "gruneisen_parameter": 2.9, "slope_cm-1_per_GPa": 1.8, "kinetic_energy_and_motion": "Zr 74%, Ir 26%"}, {"frequency_cm-1": 108, "symmetry": "A2g", "allowed_in": "neither Raman nor infrared", "gruneisen_parameter": 3.9, "slope_cm-1_per_GPa": 2.5, "kinetic_energy_and_motion": "Ir 64%, Zr 36%"}, {"frequency_cm-1": 113, "symmetry": "E1u", "allowed_in": "infrared", "gruneisen_parameter": 1.3, "slope_cm-1_per_GPa": 0.9, "kinetic_energy_and_motion": "Ir 90%"}, {"frequency_cm-1": 123, "symmetry": "E2u", "allowed_in": "neither Raman nor infrared", "gruneisen_parameter": 3.0, "slope_cm-1_per_GPa": 2.2, "kinetic_energy_and_motion": "Zr 99%"}, {"frequency_cm-1": 126, "symmetry": "E2g", "allowed_in": "Raman", "gruneisen_parameter": 2.4, "slope_cm-1_per_GPa": 1.8, "kinetic_energy_and_motion": "Zr 51%, Ir 49%"}, {"frequency_cm-1": 127, "symmetry": "E1u", "allowed_in": "infrared", "gruneisen_parameter": 2.8, "slope_cm-1_per_GPa": 2.2, "kinetic_energy_and_motion": "Zr 63%, Ir 37%"}, {"frequency_cm-1": 128, "symmetry": "B1g", "allowed_in": "neither Raman nor infrared", "gruneisen_parameter": 1.0, "slope_cm-1_per_GPa": 0.8, "kinetic_energy_and_motion": "Zr 100%"}, {"frequency_cm-1": 132, "symmetry": "B2u", "allowed_in": "neither Raman nor infrared", "gruneisen_parameter": 3.0, "slope_cm-1_per_GPa": 2.4, "kinetic_energy_and_motion": "Ir 83%, Zr 17%"}, {"frequency_cm-1": 138, "symmetry": "A2u", "allowed_in": "infrared", "gruneisen_parameter": 1.2, "slope_cm-1_per_GPa": 1.0, "kinetic_energy_and_motion": "Zr 89%"}, {"frequency_cm-1": 140, "symmetry": "E2g", "allowed_in": "Raman", "gruneisen_parameter": 2.2, "slope_cm-1_per_GPa": 1.9, "kinetic_energy_and_motion": "Zr 77%, Ir 23%"}, {"frequency_cm-1": 148, "symmetry": "E1g", "allowed_in": "Raman", "gruneisen_parameter": 2.8, "slope_cm-1_per_GPa": 2.5, "kinetic_energy_and_motion": "Zr 88%"}, {"frequency_cm-1": 149, "symmetry": "B2u", "allowed_in": "neither Raman nor infrared", "gruneisen_parameter": 1.6, "slope_cm-1_per_GPa": 1.4, "kinetic_energy_and_motion": "Zr 83%, Ir 17%"}, {"frequency_cm-1": 153, "symmetry": "B1u", "allowed_in": "neither Raman nor infrared", "gruneisen_parameter": 2.5, "slope_cm-1_per_GPa": 2.3, "kinetic_energy_and_motion": "Zr 99%"}, {"frequency_cm-1": 171, "symmetry": "E2u", "allowed_in": "neither Raman nor infrared", "gruneisen_parameter": 2.38, "slope_cm-1_per_GPa": 2.5, "kinetic_energy_and_motion": "Zr 100%"}, {"frequency_cm-1": 173, "symmetry": "E1u", "allowed_in": "infrared", "gruneisen_parameter": 2.14, "slope_cm-1_per_GPa": 2.2, "kinetic_energy_and_motion": "Zr 89%"}, {"frequency_cm-1": 182, "symmetry": "E1u", "allowed_in": "infrared", "gruneisen_parameter": 2.23, "slope_cm-1_per_GPa": 2.4, "kinetic_energy_and_motion": "Zr 94%"}, {"frequency_cm-1": 190, "symmetry": "A1g", "allowed_in": "Raman", "gruneisen_parameter": 1.89, "slope_cm-1_per_GPa": 2.2, "kinetic_energy_and_motion": "Zr 98%"}, {"frequency_cm-1": 204, "symmetry": "B2g", "allowed_in": "neither Raman nor infrared", "gruneisen_parameter": 2.22, "slope_cm-1_per_GPa": 2.7, "kinetic_energy_and_motion": "Zr 100%"}, {"frequency_cm-1": 223, "symmetry": "E2g", "allowed_in": "Raman", "gruneisen_parameter": 1.61, "slope_cm-1_per_GPa": 2.1, "kinetic_energy_and_motion": "Zr 100%"}, {"frequency_cm-1": 271, "symmetry": "B1u", "allowed_in": "neither Raman nor infrared", "gruneisen_parameter": 1.33, "slope_cm-1_per_GPa": 2.2, "kinetic_energy_and_motion": "Zr 100%"}, {"frequency_cm-1": 283, "symmetry": "A2g", "allowed_in": "neither Raman nor infrared", "gruneisen_parameter": 1.0, "slope_cm-1_per_GPa": 1.7, "kinetic_energy_and_motion": "Zr 100%"}], "bulk_modulus_GPa": 167, "percent_change_of_axes_for_1_percent_of_volume": {"a": 0.26, "c": 0.48}}, "structure": {"cell": {"a": 8.039, "c": 5.52}, "sites": [["Zr", "4d", "1/3", "2/3", 0], ["Zr", "6g", 0.2427, 0, 0.25], ["Ir", "6g", 0.6024, 0, 0.25]], "relaxed_in": "r²SCAN", "starting_structure": "a calculated one from the Materials Project"}, "ground_state": {"method": "r²SCAN", "program": "dft", "energy_above_hull_meV_per_atom": 10, "magnetic_order": "none"}, "notes_on_the_results": {"notes": ["If it's really a metal, free electrons largely hide the infrared lines.", "A separate calculation of its harmonic spectrum, by frozen waves, found no imaginary mode at its own wavevectors.", "The remaining notes are on the crystal's structure and ground state.", "The crystal lies 10 meV per atom above another structure of this formula, one from the Materials Project in space group P6_122."]}, "run_times": {"this_property": ["r²SCAN relaxation in a fixed cell, 5 runs (16 atoms, 324 k-points): from 15 s (2 steps) to 25 s (4 steps) on 16 vCPUs (AMD EPYC), summing to 99 s.", "r²SCAN DFPT Γ-point phonons with their ground state, 3 runs (16 atoms, 324 k-points): 17 to 20 min each on 16 vCPUs (AMD EPYC), summing to 54 min.", "Together these used 15 vCPU-hours."]}}